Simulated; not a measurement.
{"formula": "V4GaSiN2", "space_group": "P-6m2", "property": "magnetocrystalline anisotropy and orbital moments", "method": {"name": "r²SCAN with spin–orbit coupling, in the projected form, by second variation, summed by tetrahedra, without the spins' canting", "program": "dft", "known_error": "On 20 ferromagnetic metals in our tests, given their measured structures and orders, it had the measured easy direction for 16 and the anisotropy constant within a factor of two for 10, but another order can reverse its sign. r²SCAN has no unique form for spins that can tilt. On 60 random magnets with small cells, in the DFT code but with smearing, older PAW data and coarser k-meshes, the spin–orbit part in its multicollinear form, which we trust less, differed from the projected form's by a median of 21%, and had the other sign for 6."}, "notes": ["The anisotropy is for 0 K, and includes the dipolar energy. We haven't tested the orbital moments against measurements."], "caution": "The crystal's structure or ground state is in some doubt; see the notes after the results.", "values": {"anisotropy_constant_MJ_per_m3": 0.015, "anisotropy_energy_meV_per_magnetic_atom": 0.0022, "easy_axis": "a", "hard_axis": "[120]", "direction_is_clear_of_the_k_point_error": true, "orbital_moments_μB": {"spins along a": {"V1": -0.01, "V2": -0.013}, "spins along c": {"V1": -0.01, "V2": -0.011}}}, "structure": {"cell": {"a": 2.873, "c": 12.75}, "sites": [["V", "2g", 0, 0, 0.3461], ["V", "2h", "1/3", "2/3", 0.1669], ["Ga", "1a", 0, 0, 0], ["Si", "1d", "1/3", "2/3", 0.5], ["N", "2i", "2/3", "1/3", 0.2555]], "relaxed_in": "r²SCAN", "starting_structure": "a calculated one from the Open Quantum Materials Database"}, "ground_state": {"method": "r²SCAN", "program": "dft", "energy_above_hull_meV_per_atom": 92, "magnetic_order": "antiferromagnetic"}, "notes_on_the_results": {"notes": ["In the calculated order, spins are opposed in 1/3 of the V1–V2 pairs at 2.82 Å and in 2/3 of the V1–V1 pairs at 2.87 Å. An element's sites are numbered as they come in the structure. The real crystal's pattern can be another.", "Spin–orbit coupling is added to the collinear state by second variation. In r²SCAN the spin moments within atomic spheres are V1 ±0.81, V2 ±0.82, Si ±0.04 μB.", "The easiest direction is a. Spins along c cost 0.0022 meV per magnetic atom more, and along [120], the hardest, 0.0028. The barrier between the first two is K = 0.0154 MJ/m³, to within about 0.0056 from the k-points and how they are summed. The order has less symmetry than the crystal, and this is for the domain whose spins are reversed by the shortest step along [110] and kept by that along a.", "In meV per magnetic atom, the energy along c less that along a is made of −0.0004 from spin–orbit coupling in second variation with smearing, +0.0008 from removing the smearing and +0.0018 from the dipolar fields between the atoms (without a sample's shape). Half the change in each element's spin–orbit energy is V +0.0002, Ga −0.0003, Si −0.0003, N +0.0001. That splits what two elements cause together equally between them, and would add up to the first part if second order were exact. The shares leave out what removing the smearing adds, so they are at best a rough guide to which element causes the anisotropy.", "Orbital moments are means over a site's atoms, projected on orthogonalised (Löwdin) atomic orbitals, in second variation, and positive where parallel to the atom's spin.", "The dipolar part is summed over the spin density of the run without spin–orbit coupling. It leaves out each atom's field on itself, taking an atom to be all the points that lie nearest to it. With touching spheres as the atoms, it would be +0.0006 meV per magnetic atom, in place of +0.0018.", "In its projected form, r²SCAN sees the spin density only along the direction that is being tested, so a tilt of the spins away from that direction has no exchange field. Symmetry lets the spins cant when they lie along some of these directions. The projected form leaves out the energy of that canting, which can exceed the whole anisotropy, and reverse its sign.", "The finest k-mesh has 2,352 points. The directions' energies are summed on it by tetrahedra, which have no smearing but converge more slowly with the k-mesh. The density, the spin and orbital moments and the elements' shares have a Gaussian smearing of 0.1 eV. The PAW data and the cutoff, of 561 eV, are the defaults of the DFT code.", "The remaining notes are on the crystal's structure and ground state.", "DFT often gives a metal weak moments that the real one lacks, so this one's may not be real.", "In its magnetic order, a distortion strains the crystal by up to 0.6% and shifts atoms by up to 0.01 Å, which is averaged out in the structure that is given."]}, "run_times": {"this_property": ["r²SCAN single point (16 atoms, 294 k-points, spin-polarised): 36 s on 8 vCPUs (Intel Xeon).", "NumPy and SciPy, dipolar sum over the spin density: 6 s on 8 vCPUs (Intel Xeon).", "r²SCAN single point with force-theorem magnetic anisotropy, continued from the converged state (16 atoms, 294 k-points, 2,352-point k-mesh for the non-self-consistent bands, spin-polarised): 10 min on 8 vCPUs (Intel Xeon).", "Together these used 89 vCPU-minutes."]}}